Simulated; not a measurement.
{"formula": "Cs2TlIrF6", "space_group": "Fm-3m", "property": "refractive index and optical absorption", "method": {"name": "r²SCAN by independent particles, moved to HSE06's gap, without excitons, local fields, phonons or spin–orbit coupling", "program": "dft", "known_error": "In our tests on 54 crystals with direct gaps over 1.2 eV, it missed the refractive index measured below the gap by 3% on average, while Abbe numbers were about a quarter too high, and absorption near the edge was often only half the measured."}, "notes": ["If p, d or f levels of Tl and Ir form a band edge, spin–orbit coupling mixes them, which can brighten a weak or forbidden transition, though not one that parity forbids.", "If this gap lies between the filled and the empty d levels of Ir, excitations within that shell can absorb light far below it.", "The onsets share the error of HSE06's gap. We have no test on such crystals, and in our tests on nine compounds of Pd, Pt or Ir without moments, none an oxide, fluoride or chloride, HSE06 missed the measured gap by 0.3 eV on average, either way.", "In our tests on five halides of Tl or Pb, HSE06's gap with the coupling was 0.4 to 1.0 eV narrower than the measured one.", "Coordinates of k are in the reciprocal axes of the conventional cell.", "The remaining notes are on the crystal's structure and ground state.", "In our tests on compounds of Rh, Ir, Pd, Pt or Au with oxygen or a halogen, the gap in r²SCAN was typically 30 to 50% narrower than HSE06's, which may itself be too wide.", "With spin–orbit coupling a gap in r²SCAN is usually too narrow, so it needn't be nearer the real one than the gap without."], "caution": "Some of these results are doubtful; see the notes after them.", "values": {"refractive_index_at_long_wavelengths": 1.68, "electronic_permittivity": 2.84, "refractive_index_at_589_nm": 1.71, "abbe_number": 41, "onset_of_direct_absorption_at_1_per_μm_eV": 4.23, "onset_above_band_gap_eV": 0.04, "onset_of_direct_absorption_at_10_per_μm_eV": 6.26, "direct_absorption_at_589_nm_per_μm": 0, "efficiency_of_an_ideal_solar_cell_0.5_μm_thick_by_direct_absorption_percent": 0.0}, "structure": {"cell": {"a": 9.285}, "sites": [["Cs", "8c", 0.25, 0.25, 0.25], ["Tl", "4a", 0, 0, 0], ["Ir", "4b", 0.5, 0.5, 0.5], ["F", "24e", 0.2825, 0, 0]], "relaxed_in": "r²SCAN", "starting_structure": "a calculated one from the Alexandria database"}, "ground_state": {"method": "r²SCAN", "program": "dft", "energy_above_hull_meV_per_atom": 22, "magnetic_order": "none"}, "notes_on_the_results": {"notes": ["Every transition is moved up by 1.49 eV, which makes the least direct gap 4.22 eV, as in HSE06. The band gap in HSE06 is 4.19 eV, and without phonons nothing is absorbed between the two.", "The transition across r²SCAN's least direct gap, at a point near k = (0.48, 0.48, 0.02), is weak: its Kane energy 2|p|²/m is 0.03 eV, as a mean over polarisations. That is summed over the 3 transitions within about 0.03 eV of the lowest. The first transition at that point whose mean Kane energy is 1 eV or more lies 2.25 eV higher.", "Up to 11 eV, the mean ε₂, smoothed by 0.1 eV, has peaks of 0.27 at 5.8 eV, 4.5 at 6.7 eV, 2.0 at 8.5 eV and 3.1 at 9.7 eV.", "Spin–orbit coupling, which is left out, narrows the least direct gap by 0.58 eV, and may move the onsets by as much."]}, "run_times": {"this_property": ["HSE06 single point with band energies (10 atoms, 4×4×4 k-mesh, bands at 1 k-point): 9 s on 16 vCPUs (AMD EPYC).", "r²SCAN single point with independent-particle optics (10 atoms, 5×5×5 k-mesh, 89 bands, k·p interpolation between the k-points): 25 s on 4 vCPUs (Intel Xeon).", "r²SCAN single point with independent-particle optics (10 atoms, 5×5×5 k-mesh, 1 k-point for the optics, 24 empty bands): 13 s on 4 vCPUs (Intel Xeon).", "Together these used 4.9 vCPU-minutes."]}}